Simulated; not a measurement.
{"formula": "Na3BeAlSi2O8", "space_group": "P2_12_12", "property": "quasiparticle band gap", "method": {"name": "G₀W₀ from r²SCAN, without phonons or spin–orbit coupling", "program": "dft", "known_error": "In our tests on 11 crystals to which it gave over 7 eV, G₀W₀ from r²SCAN missed the measured band gap by 0.45 eV on average and by up to 0.9, and was too wide in all five oxides and too narrow in three of four fluorides."}, "notes": ["Excitons absorb light below this gap: by some tens of meV in a covalent semiconductor, by up to several tenths of an eV in an oxide, and by 1 to 4 eV where molecular ions or separate groups, such as NO₂⁻ or VO₄³⁻, hold them.", "The DFT code gives the quasiparticle levels, and our own scripts extrapolate them in plane waves and k-points and interpolate them onto a denser mesh of k-points.", "Coordinates of k are in the reciprocal axes of the conventional cell."], "caution": "Some of these results are doubtful; see the notes after them.", "values": {"band_gap_eV": 8.04, "gap_type": "direct, or nearly so", "valence_top_at": "Γ", "conduction_bottom_at": "Γ", "least_direct_gap_eV": 8.04, "numerical_error_eV": 0.11, "quasiparticle_weight_at_valence_top": 0.81, "quasiparticle_weight_at_conduction_bottom": 0.88, "gap_between_the_same_states_in_r²SCAN_eV": 5.08, "gap_between_the_same_states_with_bare_exchange_eV": 14.5}, "structure": {"cell": {"a": 6.843, "b": 7.173, "c": 7.282}, "sites": [["Na", "2a", 0, 0, 0.0332], ["Na", "4c", 0.2488, 0.213, 0.6765], ["Be", "2a", 0, 0, 0.4319], ["Al", "2b", 0, 0.5, 0.9648], ["Si", "4c", 0.2359, 0.8025, 0.7402], ["O", "4c", 0.0438, 0.6975, 0.8291], ["O", "4c", 0.0822, 0.1638, 0.2928], ["O", "4c", 0.174, 0.914, 0.5573], ["O", "4c", 0.2036, 0.4607, 0.1048]], "relaxed_in": "r²SCAN", "starting_structure": "a calculated one from the Materials Project"}, "ground_state": {"method": "r²SCAN", "program": "dft", "energy_above_hull_meV_per_atom": 0, "band_gap_eV": 5.08, "magnetic_order": "none"}, "notes_on_the_results": {"notes": ["Those differ slightly, which adds to the error of any difference between the runs, and can by itself fail a check.", "Other k-points, in another valley or along a flat band, lie so near an edge in energy that whether the gap is direct is too close to tell. Taken at face value, the valence band is 0.01 eV lower at the zone-boundary point k = (0, 0, 0.5) than at Γ.", "On 16 k-points, with the screening and the empty bands cut off at 100 eV, G₀W₀'s gap is an unconverged 7.35 eV. Extrapolating the mesh, from 8 and 16 points, changes that by 0.00 eV. Extrapolating the basis, by runs with harder PAW files and cutoffs of up to 260 eV on a coarser mesh, and by a remainder that is fitted to higher cutoffs in small cells, changes it by +0.69 eV. The numerical error is about ±0.11 eV, mostly from the basis.", "Leaving out phonons usually makes so wide a gap wider than the real one, but G₀W₀ itself can fall short here, and the two errors then partly cancel: against measured gaps with the phonons' narrowing removed, G₀W₀ from r²SCAN was 0.3 eV too narrow in MgO and 0.9 in LiF."]}, "run_times": {"this_property": ["G₀W₀@r²SCAN quasiparticle energies with their ground state, 2 runs (30 atoms, 900 bands, 100 eV screening cutoff): 30 s (2 k-points) and 2.2 min (8 k-points) on 4 vCPUs (Intel Xeon).", "G₀W₀@r²SCAN quasiparticle energies with their ground state (30 atoms, 16 k-points, 900 bands, 100 eV screening cutoff): 1.8 min on 16 vCPUs (Intel Xeon).", "G₀W₀@r²SCAN quasiparticle energies with their ground state, 3 runs (30 atoms, 2 k-points): from 2.1 min (971 bands, 105 eV screening cutoff) to 34 min (3,501 bands, 260 eV screening cutoff) on 16 vCPUs (Intel Xeon), summing to 40 min.", "r²SCAN single point with band energies (30 atoms, 36 k-points, bands at 3 k-points): 28 s on 4 vCPUs (Intel Xeon).", "Together these used 11 vCPU-hours."]}}